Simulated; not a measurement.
{"formula": "SrBiCoRuO6", "space_group": "Pc", "property": "electric field gradients and quadrupole couplings", "method": {"name": "r²SCAN+U (U = 2.3 eV on Co)", "program": "dft", "known_error": "In our tests on 74 crystals, none a known magnet or with a U, 83 quadrupole couplings lay typically 10% from the measured ones, but small ones can be far off, and in four salts with nearly degenerate d orbitals Fe's Mössbauer splittings were mostly 1.6 to 3 times too large."}, "notes": ["The gradients are for atoms at rest. Vzz is the tensor's principal value of largest size. A coupling is the size of eQVzz/h, for the isotope's tabulated quadrupole moment Q (Stone, IAEA, INDC(NDS)-0833, 2021, and for Bi arXiv:2503.19488). A site's number counts its element's sites in the structure's order. The gradients are calculated with harder PAW data than usual, which can change the gradients at elements other than Bi by about a tenth.", "Spin–orbit coupling is left out, which can move the gradients at and beside Bi. In our tests it moved some heavy elements' by next to nothing, and Bi's in Bi₂Se₃ by over half.", "The gradients are those of the magnetic state, whose order, uneven filling of the orbitals or slight distortion can give a site a gradient or an asymmetry that the structure's symmetry forbids. Where it makes a site's atoms differ, the largest is given. An NQR line leaves out the hyperfine field of that order, which would split it.", "The remaining notes are on the crystal's structure and ground state.", "The magnetic orders were compared without spin–orbit coupling, which is strong on Ru, and can change which is lowest.", "r²SCAN+U can choose the wrong magnetic order, or give one to a crystal that really has none."], "caution": "Some of these results are doubtful; see the notes after them.", "values": {"sites": {"Sr": {"Vzz_1e21_V_per_m2": 3.82, "asymmetry": 0.61, "isotope": "87Sr", "quadrupole_coupling_size_MHz": 28.1, "highest_NQR_line_MHz": 4.55}, "Bi": {"Vzz_1e21_V_per_m2": -20.3, "asymmetry": 0.4, "Vzz_axis": "at 20° to its shortest bond (to O)", "isotope": "209Bi", "quadrupole_coupling_size_MHz": 208, "highest_NQR_line_MHz": 34.1}, "Co": {"Vzz_1e21_V_per_m2": 9.01, "asymmetry": 0.51, "isotope": "59Co", "quadrupole_coupling_size_MHz": 91.5, "highest_NQR_line_MHz": 19.1}, "Ru": {"Vzz_1e21_V_per_m2": -4.56, "asymmetry": 0.09, "isotope": "101Ru", "quadrupole_coupling_size_MHz": 50.7, "highest_NQR_line_MHz": 15.2}, "O1": {"Vzz_1e21_V_per_m2": -6.81, "asymmetry": 0.64, "isotope": "17O", "quadrupole_coupling_size_MHz": 4.22, "highest_NQR_line_MHz": 1.19}, "O2": {"Vzz_1e21_V_per_m2": -6.37, "asymmetry": 0.86, "isotope": "17O", "quadrupole_coupling_size_MHz": 3.94, "highest_NQR_line_MHz": 1.07}, "O3": {"Vzz_1e21_V_per_m2": 6.21, "asymmetry": 0.99, "isotope": "17O", "quadrupole_coupling_size_MHz": 3.84, "highest_NQR_line_MHz": 1.02}, "O4": {"Vzz_1e21_V_per_m2": 6.22, "asymmetry": 0.79, "isotope": "17O", "quadrupole_coupling_size_MHz": 3.85, "highest_NQR_line_MHz": 1.05}, "O5": {"Vzz_1e21_V_per_m2": -6.2, "asymmetry": 0.85, "isotope": "17O", "quadrupole_coupling_size_MHz": 3.83, "highest_NQR_line_MHz": 1.04}, "O6": {"Vzz_1e21_V_per_m2": 6.63, "asymmetry": 0.23, "isotope": "17O", "quadrupole_coupling_size_MHz": 4.1, "highest_NQR_line_MHz": 1.22}}}, "structure": {"cell": {"a": 5.488, "b": 5.705, "c": 9.631, "beta": 124.61}, "sites": [["Sr", "2a", 0, 0.2108, 0], ["Bi", "2a", 0.4824, 0.3166, 0.4763], ["Co", "2a", 0.2569, 0.2424, 0.7479], ["Ru", "2a", 0.7648, 0.2426, 0.2545], ["O", "2a", 0.0512, 0.4414, 0.2407], ["O", "2a", 0.0944, 0.2307, 0.4972], ["O", "2a", 0.4685, 0.2843, 0.0123], ["O", "2a", 0.5127, 0.0542, 0.2928], ["O", "2a", 0.598, 0.4825, 0.7965], ["O", "2a", 0.9224, 0.0306, 0.7154]], "relaxed_in": "r²SCAN+U (U = 2.3 eV on Co)", "starting_structure": "a calculated one from the Alexandria database"}, "ground_state": {"method": "r²SCAN+U", "program": "dft", "energy_above_hull_meV_per_atom": 7, "magnetic_order": "antiferromagnetic"}, "notes_on_the_results": {"notes": ["By Löwdin's projections, Bi's p orbital along the axis of Vzz holds 0.58 electrons, and the two across it 0.51 each on average. These counts move charge from anions to cations, so they compare only between sites with like neighbours, and to about 0.03 electron. In our tests an imbalance of under 0.2 electron followed the gradient poorly.", "Where the asymmetry is near 1, Vzz's sign and axis say little.", "The remaining notes are on the crystal's structure and ground state.", "The electrons with a U may settle in several states, and this is the lowest that a search found in this cell.", "The crystal has moments on Ru, which has no U, and in our tests on such compounds the gap in r²SCAN+U was typically a third of HSE06's."]}, "run_times": {"this_property": ["r²SCAN+U single point with electric field gradients (40 atoms, 80 k-points, spin-polarised, 800 eV cutoff): 5.3 min on 16 vCPUs (AMD EPYC).", "r²SCAN+U single point (40 atoms, 80 k-points, spin-polarised): 2.1 min on 16 vCPUs (AMD EPYC).", "Together these used 2.0 vCPU-hours."]}}